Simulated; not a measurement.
{"series": "Loss of OH from Ge(OH)ₙMe₄₋ₙ as a radical, in the gas", "what_changes": "the number of OH ligands, n", "about": "These values are gathered from the members' own records, and the series may have further members that aren't given here. A pair of members is compared in the methods that have both. The methods disagree on it if two put it in opposite orders, each by more than any stated margin, and it's otherwise too close to tell if one is within that margin. Signs are counted likewise. A percentage is null where the mean size is within the margin. Agreement between methods doesn't show that they're right.", "quantities": [{"quantity": "the reaction's enthalpy at 298 K, in kJ/mol", "methods_and_checks": ["Single points, in Gaussian bases, on PBE0-D3(BJ) structures, with shared vibrational and spin–orbit terms. CCSD(T) is in a triple-zeta basis, with MP2's correction to quadruple zeta. A member may never have been made. The check that follows covers only the members that are marked as within it. On 36 measured main-group bond enthalpies (nearly all to H, halogens or alkyls, and none of them to Ga or In), ωB97M-V is off by a mean of 10 kJ/mol (3.1%), and passes the marks that were set beforehand."], "members": [{"member": "GeMe3(OH)", "ωB97M-V": 443.1, "PBE0-D3(BJ)": 430.4, "r²SCAN-D4": 429.7, "ωB97M(2)": 451.8, "CCSD(T)": 448.9}, {"member": "GeMe2(OH)2", "ωB97M-V": 447.5, "PBE0-D3(BJ)": 435.0, "r²SCAN-D4": 433.1, "ωB97M(2)": 457.2, "CCSD(T)": 456.2}, {"member": "GeMe(OH)3", "ωB97M-V": 442.2, "PBE0-D3(BJ)": 430.3, "r²SCAN-D4": 426.2, "ωB97M(2)": 452.3, "CCSD(T)": 453.5}, {"member": "Ge(OH)4", "ωB97M-V": 434.2, "PBE0-D3(BJ)": 422.8, "r²SCAN-D4": 417.8, "ωB97M(2)": 445.3, "CCSD(T)": 450.0}], "agreement": {"margin": 4.0, "all methods": {"on_each_member's_sign": {"agree": 4, "disagree": 0}, "on_each_pair's_order": {"agree": 1, "disagree": 0, "too_close_to_tell": 5}}, "PBE0-D3(BJ) against ωB97M-V": {"on_each_member's_sign": {"agree": 4, "disagree": 0}, "on_each_pair's_order": {"agree": 5, "disagree": 0, "too_close_to_tell": 1}, "mean_difference": -12.1, "mean_absolute_difference_as_percent_of_the_mean_size": 2.7, "mean_absolute_difference_in_changes_between_members_as_percent_of_their_mean_size": 11.0}, "r²SCAN-D4 against ωB97M-V": {"on_each_member's_sign": {"agree": 4, "disagree": 0}, "on_each_pair's_order": {"agree": 4, "disagree": 0, "too_close_to_tell": 2}, "mean_difference": -15.0, "mean_absolute_difference_as_percent_of_the_mean_size": 3.4, "mean_absolute_difference_in_changes_between_members_as_percent_of_their_mean_size": 26.0}, "ωB97M(2) against ωB97M-V": {"on_each_member's_sign": {"agree": 4, "disagree": 0}, "on_each_pair's_order": {"agree": 5, "disagree": 0, "too_close_to_tell": 1}, "mean_difference": 9.9, "mean_absolute_difference_as_percent_of_the_mean_size": 2.2, "mean_absolute_difference_in_changes_between_members_as_percent_of_their_mean_size": 18.6}, "CCSD(T) against ωB97M-V": {"on_each_member's_sign": {"agree": 4, "disagree": 0}, "on_each_pair's_order": {"agree": 2, "disagree": 0, "too_close_to_tell": 4}, "mean_difference": 10.4, "mean_absolute_difference_as_percent_of_the_mean_size": 2.4, "mean_absolute_difference_in_changes_between_members_as_percent_of_their_mean_size": 79.9}}}, {"quantity": "the length of the bond that breaks, in Å", "methods_and_checks": ["Relaxed in PBE0-D3(BJ), in the DFT code. On 33 measured gas-phase bond lengths, PBE0-D3(BJ) is off by a mean of 0.009 Å (0.5%), and passes the marks that were set beforehand."], "members": [{"member": "GeMe3(OH)", "PBE0-D3(BJ)": 1.794}, {"member": "GeMe2(OH)2", "PBE0-D3(BJ)": 1.782}, {"member": "GeMe(OH)3", "PBE0-D3(BJ)": 1.769}, {"member": "Ge(OH)4", "PBE0-D3(BJ)": 1.75}]}]}